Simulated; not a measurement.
{"formula": "Nb4GaC2P", "space_group": "P-6m2", "property": "vacancy", "of": {"defect": "C vacancy", "charge": 0}, "method": {"name": "r²SCAN supercell, relaxed in a fixed cell", "program": "dft", "known_error": "In 25 pure metals the vacancy's energy was 0.3 eV from the measured one on average and up to 1.1 eV off; no alloy or metallic compound was checked, and of magnetic compounds only two oxides, whose O vacancies were 0.3 and 0.9 eV too high."}, "notes": ["It is in a supercell of 72 atoms that repeats every 9.7 Å.", "In the compound the chemical potential of C is at most its element's, and wherever it is lower, the vacancy costs less by as much."], "caution": "Some of these results are doubtful; see the notes after them.", "structure": {"cell": {"a": 3.24, "c": 12.399}, "sites": [["Nb", "2g", 0, 0, 0.3598], ["Nb", "2h", "1/3", "2/3", 0.1702], ["Ga", "1a", 0, 0, 0], ["C", "2i", "2/3", "1/3", 0.261], ["P", "1d", "1/3", "2/3", 0.5]], "relaxed_in": "r²SCAN", "starting_structure": "a calculated one from the Open Quantum Materials Database"}, "values": {"formation_energy_with_its_atom_put_in_its_element_eV": 1.87, "the_same_with_no_atom_moved_eV": 1.96, "element_as": "graphite (space group P6_3/mmc)", "change_of_net_moment_muB": 0.0}, "ground_state": {"method": "r²SCAN", "program": "dft", "energy_above_hull_meV_per_atom": 15, "magnetic_order": "none"}, "notes_on_the_results": {"notes": ["The energy with no atom moved is rough, since it adds the gain by relaxing as found on the relaxation's coarser k-points.", "Relaxing moves the nearest atoms: 6 Nb by 0.02 Å outwards.", "The final run's finer k-points raised the vacancy's energy by 0.13 eV, which is included. A learned potential (PET-OMat) gave DFT its first guess, and found no other low minimum by pushing the atoms around this vacancy."]}, "run_times": {"this_property": ["The learned potential PET-OMat, relaxations of a supercell with a vacancy (71 atoms, 1 defect position): 34 s on 16 vCPUs (AMD EPYC).", "r²SCAN relaxation in a fixed cell, 2 runs (3×3×3 k-mesh): 27 s (71 atoms, 5 steps) and 33 s (72 atoms, 4 steps) on 16 vCPUs (AMD EPYC).", "r²SCAN single point, 4 runs (71 atoms): from 20 s (3×3×3 k-mesh) to 77 s (180 k-points) on 16 vCPUs (AMD EPYC), summing to 3.4 min.", "r²SCAN single point, 2 runs (8 atoms): 6 s (243 k-points) and 20 s (1,620 k-points) on 4 vCPUs.", "Together these used 81 vCPU-minutes.", "Its runs, timed or not, include those on the perfect crystal, but not any shared ones behind its element's energy."]}}